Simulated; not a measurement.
{"formula": "Ta2FePdSn2", "space_group": "I-42d", "property": "band gap under pressure", "method": {"name": "r²SCAN, from cells of slightly less and more volume with the shape and atoms relaxed, at 0 K", "program": "dft", "known_error": "In our tests of r²SCAN on nine mostly stiff crystals without moments, the gap's dE/d ln V was on average 1.0 eV from the measured one and its dE/dP 7 meV per GPa, though a soft crystal's error per GPa can be many times that."}, "notes": ["The slopes leave out spin–orbit coupling, which can change them.", "The remaining notes are on the crystal's structure and ground state.", "r²SCAN puts the magnetic metals Cr, Fe and Co too low in energy beside many of their compounds, so one that has been made can seem unstable, most of all where that element is among its competing phases.", "In an intermetallic compound, boride, carbide or silicide of a transition metal, the gap in r²SCAN can be too wide as well as too narrow."], "caution": "Some of these results are doubtful; see the notes after them.", "structure": {"cell": {"a": 6.09, "c": 12.065}, "sites": [["Ta", "8d", 0.2307, 0.25, 0.125], ["Fe", "4a", 0, 0, 0], ["Pd", "4b", 0, 0, 0.5], ["Sn", "8d", 0.7572, 0.25, 0.125]], "relaxed_in": "r²SCAN", "starting_structure": "a calculated one from the Open Quantum Materials Database"}, "values": {"gap_slope_with_pressure_meV_per_GPa": 4.0, "gap_slope_with_log_volume_eV": -0.69, "least_direct_gap_slope_with_log_volume_eV": -1.14, "hydrostatic_bulk_modulus_GPa": 170}, "ground_state": {"method": "r²SCAN", "program": "dft", "energy_above_hull_meV_per_atom": 71, "band_gap_eV": 0.79, "band_gap_with_spin_orbit_eV": 0.75, "magnetic_order": "none"}, "notes_on_the_results": {"notes": ["With 2% less and more volume (steps of 0.02 in ln V), and the shape and atoms relaxed, the pressure changes by +3.56 and −3.25 GPa, which is a bulk modulus of 170 GPa. Each 1% of volume changes a by 0.33% and c by 0.33%.", "The r²SCAN gap changes by +14 meV when squeezed and by −14 meV when stretched, so dE/d ln V is −0.69 eV and dE/dP is 4.0 meV per GPa.", "The least direct gap changes by +22 meV when squeezed and by −23 meV when stretched, so its dE/d ln V is −1.14 eV and its dE/dP is 6.7 meV per GPa.", "A slope of under 1 eV in the volume is within the method's error, so even its sign is unsure."]}, "run_times": {"this_property": ["r²SCAN relaxation in a fixed cell, 5 runs (12 atoms, 200 k-points): from 10 s (2 steps) to 21 s (4 steps) on 16 vCPUs (Intel Xeon), summing to 81 s.", "r²SCAN single point with band energies, 3 runs (12 atoms, 5×5×5 k-mesh): from 33 s (bands at 33 k-points) to 60 s (bands at 39 k-points) on 4 vCPUs (Intel Xeon), summing to 2.4 min.", "Together these used 31 vCPU-minutes."]}}